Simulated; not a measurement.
{"formula": "MoSi2", "space_group": "I4/mmm", "property": "relaxed structure and ground state", "method": {"name": "revPBE", "program": "dft", "in_general": "The crystal is relaxed with density functional theory in a plane-wave PAW code, using revPBE, a GGA functional, with spin. DFT starts from a learned potential's guess (PET-MAD or PET-OMat) where that lies near the starting structure, and from the starting structure too where the guess goes far. A few collinear magnetic orders are tried wherever a moment survives, and the relaxation keeps the starting symmetry unless such an order lowers it. All this is at 0 K, for perfectly ordered crystals, without zero-point energy, spin–orbit coupling, a Hubbard U or long-range dispersion forces."}, "values": {"volume_Å3_per_atom": 13.71, "density_g_per_cm3": 6.14, "formation_energy_eV_per_atom": -0.472, "band_gap_eV": 0.0, "magnetic_order": "none"}, "structure": {"cell": {"a": 3.227, "c": 7.896}, "sites": [["Mo", "2a", 0, 0, 0], ["Si", "4e", 0, 0, 0.3351]], "relaxed_in": "revPBE", "starting_structure": "a measured one from the Crystallography Open Database", "before_relaxation": {"space_group": "I4/mmm", "cell": {"a": 3.2, "c": 7.861}, "sites": [["Mo", "2a", 0, 0, 0], ["Si", "4e", 0, 0, 0.333]]}}, "measured": ["Measured at an unlisted temperature: a = 3.200 Å and c = 7.861 Å (Zeitschrift für Physikalische Chemie (Leipzig) 128, 39, 1927; COD 1010282). Cells that old were often given in kX units, and so may be 0.2% too short. The relaxed volume is 2.1% larger. In the measured cell, the relaxed fractional coordinates put every atom within 0.02 Å of its measured place."], "notes_on_the_results": {"notes": ["Relaxed MoSi₂: space group I4/mmm, 3 atoms in the primitive cell, 13.71 Å³ per atom, 6.14 g/cm³", "Neighbours: Mo has 10 Si (8 at 2.63 and 2 at 2.65 Å) and 4 Mo at 3.23 Å. Si has 5 Si (1 at 2.60 and 4 at 2.65 Å) and 5 Mo (4 at 2.63 and 1 at 2.65 Å).", "Formation energy: −0.472 eV per atom, from bcc Mo (space group Im-3m) and Si (space group Fd-3m).", "Magnetism: no moments. No lower state came from starting with parallel spins.", "Band gap (revPBE): none, so it is a metal. Its electrons could fill whole bands, but these overlap the next by at least 0.93 eV. The density of states at the Fermi level, averaged over about 0.1 eV, is 0.08 per eV per atom."]}, "run_times": {"this_calculation": ["revPBE single point, 4 runs (3 atoms): from 1 s (864 k-points, light settings) to 4 s (864 k-points, spin-polarised, light settings) on 4 vCPUs, summing to 8 s.", "revPBE relaxation, 2 runs (3 atoms): 4 s (972 k-points, 6 steps) and 12 s (5,400 k-points, 5 steps) on 4 vCPUs (AMD EPYC).", "revPBE single point with band energies (3 atoms, 1,125 k-points, bands at 399 k-points): 2 s on 4 vCPUs (AMD EPYC).", "Together these used 1.7 vCPU-minutes."]}}